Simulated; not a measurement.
{"formula": "Sc2RhZn16", "space_group": "R3m", "property": "electric field gradients and quadrupole couplings", "method": {"name": "r²SCAN", "program": "dft", "known_error": "In our tests on 74 crystals, 83 quadrupole couplings of various elements lay typically 10% from the measured ones, and within 25% four times in five, though small ones can be far off."}, "notes": ["The gradients are for atoms at rest. Vzz is the tensor's principal value of largest size. A coupling is the size of eQVzz/h, for the isotope's tabulated quadrupole moment Q (Stone, IAEA, INDC(NDS)-0833, 2021). A site's number counts its element's sites in the structure's order."], "caution": "Some of these results are doubtful; see the notes after them.", "values": {"sites": {"Sc1": {"Vzz_1e21_V_per_m2": 0.23, "asymmetry": 0.0, "Vzz_axis": "along c (towards a neighbouring Zn)", "isotope": "45Sc", "quadrupole_coupling_size_MHz": 1.24, "highest_NQR_line_MHz": 0.265}, "Sc2": {"Vzz_1e21_V_per_m2": -1.11, "asymmetry": 0.0, "Vzz_axis": "along c (towards a neighbouring Rh)", "isotope": "45Sc", "quadrupole_coupling_size_MHz": 5.93, "highest_NQR_line_MHz": 1.27}, "Rh": {"Vzz_1e21_V_per_m2": 0.7, "asymmetry": 0.0}, "Zn1": {"Vzz_1e21_V_per_m2": -3.83, "asymmetry": 0.0, "isotope": "67Zn", "quadrupole_coupling_size_MHz": 11.3, "highest_NQR_line_MHz": 3.39}, "Zn2": {"Vzz_1e21_V_per_m2": 3.01, "asymmetry": 0.77, "isotope": "67Zn", "quadrupole_coupling_size_MHz": 8.87, "highest_NQR_line_MHz": 2.44}, "Zn3": {"Vzz_1e21_V_per_m2": -1.83, "asymmetry": 0.84, "isotope": "67Zn", "quadrupole_coupling_size_MHz": 5.4, "highest_NQR_line_MHz": 1.46}, "Zn4": {"Vzz_1e21_V_per_m2": -2.29, "asymmetry": 0.84, "isotope": "67Zn", "quadrupole_coupling_size_MHz": 6.77, "highest_NQR_line_MHz": 1.84}, "Zn5": {"Vzz_1e21_V_per_m2": -2.12, "asymmetry": 0.92, "isotope": "67Zn", "quadrupole_coupling_size_MHz": 6.25, "highest_NQR_line_MHz": 1.68}}}, "structure": {"cell": {"a": 8.735, "c": 12.81}, "sites": [["Sc", "3a", 0, 0, 0], ["Sc", "3a", 0, 0, 0.3408], ["Rh", "3a", 0, 0, 0.5636], ["Zn", "3a", 0, 0, 0.7665], ["Zn", "9b", 0.1652, 0.8348, 0.1449], ["Zn", "9b", 0.1654, 0.8346, 0.496], ["Zn", "9b", 0.175, 0.825, 0.8463], ["Zn", "18c", 0.0398, 0.3724, 0.3279]], "relaxed_in": "r²SCAN", "starting_structure": "a calculated one from the Alexandria database"}, "ground_state": {"method": "r²SCAN", "program": "dft", "energy_above_hull_meV_per_atom": 33, "magnetic_order": "none"}, "notes_on_the_results": {"notes": ["At Sc1, a coarser mesh of k-points changes the gradient by 10%.", "At Rh, Zn1, Zn2, Zn3, Zn4 and Zn5, a coarser mesh of k-points may change the gradient by up to a quarter, or by 0.04 × 10²¹ V/m² where it is small.", "Where the asymmetry is near 1, Vzz's sign and axis say little."]}, "run_times": {"this_property": ["r²SCAN single point with electric field gradients, 2 runs (19 atoms): 55 s (864 k-points) and 60 s (400 k-points) on 16 vCPUs (Intel Xeon)."]}}